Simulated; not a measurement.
{"formula": "Hf3AuCN", "space_group": "P-3m1", "property": "relaxed structure and formation energy", "method": {"name": "r²SCAN", "program": "dft", "known_error": "On alloys and other crystals with few anions or none in our tests, it missed measured formation enthalpies by 0.05 eV per atom and volumes by 1.5% on average. Its competing phases and elements may have used any of our builds. Put on one zero, their energies agreed within 0.13 meV per atom in nine of ten, but about one magnetic run in fifty ended in another state."}, "notes": ["A learned potential took the relaxation's first steps, and DFT finished it. No distortion of lower symmetry was looked for, except any that an order of spins or orbitals brings, so the crystal may be unstable against one.", "The values with spin–orbit coupling rest on a further run, with no atom moved. All the others leave it out.", "The hull is built from a list of measured and predicted phases of these elements, in the same method. Most of those were relaxed by a learned potential and then loosely by DFT, which in a few left the potential's cell as it was.", "In our tests the cohesive energies of 22 transition metals missed by 0.4 eV per atom on average, and a compound carries its elements' errors in proportion.", "The states at the Fermi level are averaged over about 0.1 eV.", "A label such as Hf1 counts that element's sites, in the structure's order.", "Our list of phases has no other structure of this formula, so none was compared."], "values": {"formation_energy_eV_per_atom": -1.155, "energy_above_hull_meV_per_atom": 85, "cohesive_energy_eV_per_atom": 6.97, "band_gap_eV": 0.0, "states_at_fermi_level_per_eV_per_atom": 0.28, "unenhanced_sommerfeld_coefficient_mJ_per_K2_per_mol_of_atoms": 0.66, "density_g_per_cm3": 14.22, "volume_Å3_per_atom": 14.76, "magnetic_order": "none", "formation_energy_with_spin_orbit_eV_per_atom": -1.165, "band_gap_with_spin_orbit_eV": 0.0, "states_at_fermi_level_with_spin_orbit_per_eV_per_atom": 0.28, "dimensions_of_bonding": 3, "is_polar": false, "nearest_neighbours_Å": {"Hf–C": 2.24, "Hf–N": 2.26, "Hf–Au": 2.87}, "neighbours": {"Hf1": "6 N at 2.29 Å and 12 Hf (6 at 3.17 and 6 at 3.27 Å) [HfN₆ octahedron]", "Hf2": "6 C at 2.34 Å and 12 Hf (6 at 3.21 and 6 at 3.27 Å) [HfC₆ octahedron]", "Hf3": "3 N at 2.26 Å, 3 Au at 2.87 Å and 9 Hf (3 at 3.17 and 6 at 3.27 Å)", "Hf4": "3 C at 2.24 Å, 3 Au at 2.94 Å and 9 Hf (3 at 3.21 and 6 at 3.27 Å)", "Au": "6 Hf (3 at 2.87 and 3 at 2.94 Å) and 6 Au at 3.27 Å [anticuboctahedron]", "C": "6 Hf (3 at 2.24 and 3 at 2.34 Å) [CHf₆ octahedron]", "N": "6 Hf (3 at 2.26 and 3 at 2.29 Å) [NHf₆ octahedron]"}, "lowest_mixture_of_other_formulas": [{"formula": "Hf2CN", "space_group": "I4_1/amd", "share_of_atoms": 0.4, "formation_energy_eV_per_atom": -1.568, "structure_is_from": "our own calculations"}, {"formula": "Hf3Au4", "space_group": "I4/mmm", "share_of_atoms": 0.233, "formation_energy_eV_per_atom": -0.602, "structure_is_from": "OQMD"}, {"formula": "Hf3C2N", "space_group": "Immm", "share_of_atoms": 0.2, "formation_energy_eV_per_atom": -1.428, "structure_is_from": "Alexandria"}, {"formula": "Hf3AuN", "space_group": "Cmcm", "share_of_atoms": 0.167, "formation_energy_eV_per_atom": -1.121, "structure_is_from": "OQMD"}], "energy_above_that_mixture_meV_per_atom": 85}, "structure": {"cell": {"a": 3.271, "c": 19.113}, "sites": [["Hf", "1a", 0, 0, 0], ["Hf", "1b", 0, 0, 0.5], ["Hf", "2d", "1/3", "2/3", 0.133], ["Hf", "2d", "1/3", "2/3", 0.3643], ["Au", "2c", 0, 0, 0.2462], ["C", "2d", "1/3", "2/3", 0.5725], ["N", "2d", "1/3", "2/3", 0.9323]], "relaxed_in": "r²SCAN", "before_relaxation": {"source": "a calculated one from the Open Quantum Materials Database", "space_group": "P-3m1", "cell": {"a": 3.272, "c": 19.227}, "sites": [["Hf", "1a", 0, 0, 0], ["Hf", "1b", 0, 0, 0.5], ["Hf", "2d", "1/3", "2/3", 0.1323], ["Hf", "2d", "1/3", "2/3", 0.3653], ["Au", "2c", 0, 0, 0.2465], ["C", "2d", "1/3", "2/3", 0.5721], ["N", "2d", "1/3", "2/3", 0.932]]}}, "notes_on_the_results": {"notes": ["Through its 0 to 6 C and 0 to 6 N, each Hf shares edges with 3 to 12 Hf, and corners with 6 to 9 Hf (Hf–N/C–Hf 93 to 179°). That count leaves out Au.", "The formation energy is relative to hcp Hf, fcc Au, graphite and N₂ molecules.", "No lower state came from starting with parallel spins.", "Its electrons could fill whole bands, but these overlap the next by at least 0.71 eV."]}, "run_times": {"relaxation_and_ground_state": ["The learned potential PET-MAD, first guess at the structure, which DFT may not use (12 atoms): 15 s on 4 vCPUs (AMD EPYC).", "r²SCAN single point, 5 runs (12 atoms): from 10 s (98 k-points, spin-polarised) to 45 s (576 k-points) on 4 vCPUs, summing to 2.0 min.", "r²SCAN relaxation (12 atoms, 288 k-points, 5 steps): 28 s on 16 vCPUs (Intel Xeon).", "r²SCAN single point with band energies (12 atoms, 288 k-points, bands at 172 k-points): 21 s on 16 vCPUs (Intel Xeon).", "r²SCAN single point with density of states (12 atoms, 144 k-points, 1,152-point k-mesh for the density of states): 21 s on 16 vCPUs (Intel Xeon).", "r²SCAN+SOC single point with density of states (12 atoms, 144 k-points, 1,152-point k-mesh for the density of states): 30 s on 16 vCPUs (Intel Xeon).", "Together these used 36 vCPU-minutes."]}}